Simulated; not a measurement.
{"formula": "CuAlF6", "space_group": "R-3", "property": "band gap", "method": {"name": "HSE06, without phonons or spin–orbit coupling", "program": "dft", "known_error": "In our tests on 44 magnetic insulators of 3d metals, HSE06 missed the measured gap, mostly an edge of absorption, by 0.7 eV on average, and was usually too wide."}, "notes": ["The least direct gap is taken within one spin.", "Excitations within a partly filled d shell can absorb light far below this gap.", "Coordinates of k are in the reciprocal axes of the conventional cell.", "The remaining notes are on the crystal's structure and ground state.", "r²SCAN can choose the wrong magnetic order, or give one to a crystal that really has none."], "values": {"band_gap_eV": 3.82, "gap_type": "between opposite spins", "valence_top_at": "zone-boundary point k = (0, 0.5, 1)", "conduction_bottom_at": "zone-boundary point k = (0, 0.5, 1)", "least_direct_gap_eV": 3.85, "least_direct_gap_at": "zone-boundary point k = (0, 0.5, 1)"}, "structure": {"cell": {"a": 4.801, "c": 12.782}, "sites": [["Cu", "3a", 0, 0, 0], ["Al", "3b", 0, 0, 0.5], ["F", "18f", 0.0078, 0.3796, 0.248]], "relaxed_in": "r²SCAN", "starting_structure": "a calculated one from the Alexandria database"}, "ground_state": {"method": "r²SCAN", "program": "dft", "energy_above_hull_meV_per_atom": 37, "band_gap_eV": 2.0, "magnetic_order": "ferromagnetic"}, "notes_on_the_results": {"notes": ["The valence top is in the majority spin, and the conduction bottom in the other."]}, "run_times": {"this_property": ["HSE06 single point with band energies (8 atoms, 98 k-points, bands at 4 k-points, spin-polarised): 21 s on 16 vCPUs (AMD EPYC)."]}}